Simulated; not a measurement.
{"formula": "Zn3BeSe4", "space_group": "I-42m", "property": "point defect", "of": {"defect": "Zn on Be's site"}, "method": {"name": "HSE06 supercell at one k-point, with the atoms held where r²SCAN left them after a search in PBEsol, and corrected for its size", "program": "VASP 6.6.1, with our DFT code for the band gap and the permittivities, and pydefect 0.10.1 for the correction"}, "notes": ["Charges from +2 to −2 were calculated, in a supercell of 48 atoms whose images lie 10.4 Å apart. There, at one mean-value k-point, away from Γ, VASP relaxed 17 defect structures with PBEsol, and then, with r²SCAN, the best at each charge that the defect held. A relaxation stops, often at its first step in the second functional, once it is predicted to gain under 4 meV more in the first or 8 meV in the second, and that gain is counted. One that runs out of steps may have up to 50 meV left. The size correction (after Kumagai and Oba) uses a static permittivity of 9.0 to 9.1 by axis.", "VASP then ran HSE06 on one of the defect's structures and on the perfect cell, with the atoms held. Those are the states that were stable in r²SCAN or might become so, and the hybrid hasn't tested any other charge. The valence-band top is the perfect cell's highest level, moved by r²SCAN's step from its k-point to the true top, and the gap of 3.0 eV is HSE06's by our DFT code.", "An electron that might trap itself beside it wasn't sought. Only the nearest neighbours are listed, so longer bonds may be left out.", "The remaining notes are on the crystal's structure and ground state.", "The gap in r²SCAN is typically 20 to 30% too narrow, by our tests."], "caution": "Some of these results are doubtful; see the notes after them.", "structure": {"cell": {"a": 5.542, "c": 11.049}, "sites": [["Zn", "2a", 0, 0, 0], ["Zn", "4d", 0, 0.5, 0.25], ["Be", "2b", 0, 0, 0.5], ["Se", "8i", 0.2342, 0.2342, 0.3815]], "relaxed_in": "r²SCAN", "starting_structure": "a calculated one from the Alexandria database"}, "values": {"host_band_gap_eV": 2.98, "stable_charges": [0], "transition_levels": []}, "ground_state": {"method": "r²SCAN", "program": "our DFT code", "energy_above_hull_meV_per_atom": 10, "magnetic_order": "none"}, "notes_on_the_results": {"notes": ["The defect is neutral at every Fermi level, with no level found in the gap. No positive state was found to be stable in the gap. No negative state was found to be stable in the gap.", "Counting from the valence-band top, the study from r²SCAN's energies, in the same gap, has no level in the gap.", "At a charge of 0, it has 4 Se at 2.42 Å, where Be had 4 Se at 2.25 Å.", "HSE06 often makes so wide a gap too narrow, by a few tenths of an eV or, in the widest, by over 2 eV, so levels may lie further from one edge or both than is given, and one just inside the true gap may be missed."], "on_the_method": {"known_error": "This sort of defect wasn't checked systematically, but donors' levels deeper than 0.1 eV were 0.3 eV from measured ones on average, and anion vacancies' 0.5 eV."}}, "run_times": {"this_property": ["Our DFT code, r²SCAN single point (8 atoms, 75 k-points): 7 s on 4 vCPUs (AMD EPYC).", "Our DFT code, HSE06 single point (8 atoms, 75 k-points): 23 s on 16 vCPUs (AMD EPYC).", "Our DFT code, r²SCAN single point with band energies (8 atoms, 147 k-points, bands at 4 k-points): 8 s on 4 vCPUs (AMD EPYC).", "Our DFT code, r²SCAN DFPT Γ-point phonons, permittivity and Born charges with their ground state (8 atoms, 5×5×5 k-mesh, further k-points of its own for the field's response): 26 s on 16 vCPUs (AMD EPYC).", "pydefect, finite-size charge corrections, 15 runs: 2 s each on 4 vCPUs (AMD EPYC), summing to 30 s.", "Its runs, timed or not, include those on the perfect crystal, and the semilocal search for the defect's structures."]}}